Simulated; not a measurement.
{"formula": "C12H14ClNO2S", "space_group": "P-1", "property": "spin–orbit splittings at the band edges", "method": {"name": "r²SCAN with spin–orbit coupling", "program": "dft", "known_error": "In our tests on 11 semiconductors with no atom heavier than tellurium, r²SCAN's split-off energies were typically 5% under the measured ones (in Carrier and Wei, arXiv:cond-mat/0403409), while its gaps are usually too narrow, and its spin splittings have had only one test against measurement (Sakano et al., arXiv:1205.3005)."}, "notes": ["The bands, and so the gap, were made self-consistent with spin–orbit coupling, with no atom moved.", "The crystal has an inversion, which with time reversal keeps every level twofold, so no band's spins are split.", "Coordinates of k are in the reciprocal axes of the conventional cell.", "The remaining notes are on the crystal's structure and ground state.", "In a crystal of molecules, the gap in r²SCAN+rVV10 was typically 35 to 45% narrower than by G₀W₀ in our tests."], "structure": {"cell": {"a": 7.757, "b": 9.328, "c": 9.834, "alpha": 69.26, "beta": 75.26, "gamma": 69.88}, "sites": [["C", "2i", 0.0428, 0.0876, 0.1965], ["C", "2i", 0.0476, 0.2019, 0.3805], ["C", "2i", 0.1261, 0.641, 0.176], ["C", "2i", 0.138, 0.7946, 0.5649], ["C", "2i", 0.1434, 0.9037, 0.7488], ["C", "2i", 0.1373, 0.1416, 0.2614], ["C", "2i", 0.1447, 0.3449, 0.642], ["C", "2i", 0.1524, 0.2635, 0.4436], ["C", "2i", 0.2028, 0.5599, 0.0569], ["C", "2i", 0.2356, 0.8462, 0.6298], ["C", "2i", 0.3993, 0.4072, 0.7505], ["C", "2i", 0.4493, 0.2566, 0.877], ["H", "2i", 0.1102, 0.0415, 0.1036], ["H", "2i", 0.1076, 0.6049, 0.9767], ["H", "2i", 0.11, 0.7695, 0.1351], ["H", "2i", 0.2061, 0.7492, 0.4718], ["H", "2i", 0.2083, 0.588, 0.2655], ["H", "2i", 0.2262, 0.4312, 0.1043], ["H", "2i", 0.2823, 0.1372, 0.2214], ["H", "2i", 0.2755, 0.4954, 0.7822], ["H", "2i", 0.3347, 0.5838, -0.0011], ["H", "2i", 0.3334, 0.2042, 0.923], ["H", "2i", 0.381, 0.8397, 0.5907], ["H", "2i", 0.4303, 0.8324, 0.1593], ["H", "2i", 0.4831, 0.2836, 0.9648], ["H", "2i", 0.4886, 0.5355, 0.2935], ["O", "2i", 0.0584, 0.3806, 0.7653], ["O", "2i", 0.3062, 0.2814, 0.3804], ["N", "2i", 0.0622, 0.2992, 0.5723], ["S", "2i", 0.3691, 0.3677, 0.5907], ["Cl", "2i", 0.2658, 0.9645, 0.8336]], "relaxed_in": "r²SCAN+rVV10", "starting_structure": "a measured one from the Crystallography Open Database"}, "values": {"r²SCAN_gap_without_the_coupling_eV": 3.2, "r²SCAN_gap_with_the_coupling_eV": 3.2, "valence_top_at": "zone-boundary point k = (0.5, 0, 0)", "conduction_bottom_at": "near k = (0.42, 0.5, −0.17)", "valence_spin_splitting_meV": 0, "valence_spin_splitting_coefficient_α_eV_Å": 0, "conduction_spin_splitting_meV": 0, "conduction_spin_splitting_coefficient_α_eV_Å": 0}, "ground_state": {"method": "r²SCAN+rVV10", "program": "dft", "energy_above_hull_meV_per_atom": 219, "magnetic_order": "none"}, "notes_on_the_results": {"notes": ["Without the coupling, neither edge is a threefold level that lies clear of the other bands, so no split-off energy is given."]}, "run_times": {"this_property": ["r²SCAN single point, 2 runs (62 atoms): 11 s (3×3×3 k-mesh) and 19 s (60 k-points) on 16 vCPUs.", "r²SCAN single point with band energies, 3 runs (62 atoms, 3×3×3 k-mesh): from 17 s (bands at 75 k-points) to 23 s (bands at 95 k-points) on 16 vCPUs, summing to 57 s.", "r²SCAN+SOC single point with band energies (62 atoms, 3×3×3 k-mesh, with a search for the band edges over many further k-points): 20 s on 16 vCPUs (AMD EPYC).", "Together these used 29 vCPU-minutes."]}}